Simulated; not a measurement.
{"formula": "Ni5Nb(PO4)6", "space_group": "R3", "property": "magnetic ground state among collinear orders", "method": {"name": "r²SCAN+U (U = 2.4 eV on Ni)", "program": "dft", "known_error": "On oxides and halides with a U in our tests, it told rightly whether a magnet has a net moment or is an antiferromagnet in 158 of 184, missed measured ordered moments by 0.3 μB on average, and gave an order to 10 of 11 that really have none. Its competing phases and elements may have used any of our builds. Put on one zero, their energies agreed within 0.13 meV per atom in nine of ten, but about one magnetic run in fifty ended in another state."}, "notes": ["The moments are spins alone, and a site's is that within a sphere whose radius is about 0.4 of its atom's shortest bond.", "A label such as Ni1 counts that element's sites, in the structure's order.", "In our tests on oxides of divalent Mn or Ni, the gap in r²SCAN with a U was mostly too narrow, by up to 1.8 eV."], "caution": "Some of these results are doubtful; see the notes after them.", "values": {"magnetic_order": "antiferromagnetic", "kind_of_order_is_decided_in_this_method": true, "net_moment_μB_per_formula_unit": 0.0, "site_moments_μB": {"Ni1": [1.75, -1.75], "Ni2": [1.78, -1.78], "Ni3": [1.83, -1.83], "Ni4": [1.76, -1.76], "Ni5": [1.57, -1.57], "O4": [0.3, -0.3], "O5": [0.15, -0.15], "O6": [0.17, -0.17], "O7": [0.07, -0.07]}, "list_of_orders": [{"order": "the ground state's order (spins opposed in all of the Ni1–Ni2 pairs at 2.81 Å, none of the Ni4–Ni5 pairs at 2.83 Å and none of the Ni3–Ni4 pairs at 2.84 Å)", "energy_meV_per_magnetic_atom": -32}, {"order": "spins opposed in none of the Ni1–Ni2 pairs at 2.81 Å, none of the Ni4–Ni5 pairs at 2.83 Å and all of the Ni3–Ni4 pairs at 2.84 Å", "energy_meV_per_magnetic_atom": -26}, {"order": "spins opposed in all of the Ni1–Ni2 pairs at 2.81 Å, none of the Ni4–Ni5 pairs at 2.83 Å and all of the Ni3–Ni4 pairs at 2.84 Å", "energy_meV_per_magnetic_atom": -25}, {"order": "parallel spins", "energy_meV_per_magnetic_atom": 0}]}, "structure": {"cell": {"a": 8.572, "c": 20.43}, "sites": [["Ni", "3a", 0, 0, 0], ["Ni", "3a", 0, 0, 0.1373], ["Ni", "3a", 0, 0, 0.3596], ["Ni", "3a", 0, 0, 0.4988], ["Ni", "3a", 0, 0, 0.6387], ["Nb", "3a", 0, 0, 0.8544], ["P", "9b", 0.0065, 0.7068, 0.2464], ["P", "9b", 0.0334, 0.3636, 0.4116], ["O", "9b", -0.0013, 0.8256, 0.5705], ["O", "9b", 0.0093, 0.1938, 0.8058], ["O", "9b", 0.0208, 0.837, 0.9228], ["O", "9b", 0.0215, 0.8143, 0.3081], ["O", "9b", 0.1453, 0.679, 0.8541], ["O", "9b", 0.1584, 0.4454, 0.3529], ["O", "9b", 0.1587, 0.4886, 0.0939], ["O", "9b", 0.1762, 0.4725, 0.7342]], "relaxed_in": "r²SCAN+U (U = 2.4 eV on Ni)", "starting_structure": "a calculated one from the Alexandria database"}, "ground_state": {"method": "r²SCAN+U", "program": "dft", "energy_above_hull_meV_per_atom": 116}, "notes_on_the_results": {"notes": ["By their coarse meshes of k-points, the list's energies can be several meV off.", "Spins are opposed in all of the Ni1–Ni2 pairs at 2.80 Å and in none of the Ni3–Ni4 pairs at 2.84 Å.", "This is the lowest state found from 43 collinear starts. The list's distances and energies, per Ni, are from rougher runs with fewer k-points, on the structure relaxed from parallel spins. With the two compared states relaxed and with the full k-points, this state lies 39 meV per Ni below parallel spins. The list leaves out further states, from −23 up.", "The electrons with a U may settle in several states, and this is the lowest that a search found in this cell."]}}